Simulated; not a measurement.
{"formula": "NaV2O5", "space_group": "Pmmn", "property": "relaxed structure and ground state", "method": {"name": "revPBE", "program": "dft", "in_general": "The crystal is relaxed with density functional theory in a plane-wave PAW code, using revPBE, a GGA functional, with spin. DFT starts from a learned potential's guess (PET-MAD or PET-OMat) where that lies near the starting structure, and from the starting structure too where the guess goes far. A few collinear magnetic orders are tried wherever a moment survives, and the relaxation keeps the starting symmetry unless such an order lowers it. All this is at 0 K, for perfectly ordered crystals, without zero-point energy, spin–orbit coupling, a Hubbard U or long-range dispersion forces."}, "structure": {"origin_choice": 2, "cell": {"a": 3.62, "b": 11.454, "c": 5.311}, "sites": [["Na", "2a", 0.25, 0.25, 0.1197], ["V", "4e", 0.25, 0.6012, 0.4098], ["O", "2b", 0.25, 0.75, 0.5393], ["O", "4e", 0.25, 0.0718, 0.4789], ["O", "4e", 0.25, 0.6213, 0.1077]], "relaxed_in": "revPBE", "starting_structure": "a measured one from the Crystallography Open Database", "before_relaxation": {"space_group": "Pmmn", "origin_choice": 2, "cell": {"a": 3.61, "b": 11.311, "c": 4.8}, "sites": [["Na", "2a", 0.25, 0.25, 0.1408], ["V", "4e", 0.25, 0.5979, 0.3922], ["O", "2b", 0.25, 0.75, 0.5195], ["O", "4e", 0.25, 0.073, 0.4877], ["O", "4e", 0.25, 0.6145, 0.058]]}}, "values": {"volume_Å3_per_atom": 13.76, "density_g_per_cm3": 3.09, "formation_energy_eV_per_atom": -2.249, "band_gap_eV": 0.72, "least_direct_gap_eV": 0.76, "magnetic_order": "antiferromagnetic", "net_spin_moment_μB_per_formula_unit": 0.0, "largest_atomic_spin_moment_μB": 0.33}, "measured": ["Measured at 295 K: a = 3.610 Å, b = 11.311 Å and c = 4.800 Å (Meetsma et al., Acta Crystallographica C, 1998; COD 2007864). The relaxed volume is 12.4% larger. In the measured cell, the relaxed fractional coordinates put every atom within 0.26 Å of its measured place."], "notes_on_the_results": {"notes": ["Relaxed NaV₂O₅: space group Pmmn, 16 atoms in the primitive cell, 13.76 Å³ per atom, 3.09 g/cm³", "Neighbours: Na has 8 O (2 at 2.56, 4 at 2.63 and 2 at 2.79 Å). V has 5 O (1 at 1.62 and 4 at 1.84 to 2.01 Å) [VO₅ square pyramid]. O1 has 2 V at 1.84 Å (136° apart) and 2 Na at 2.56 Å. O2 has 3 V (2 at 1.93 and 1 at 2.01 Å) and 1 Na at 2.79 Å. O3 has 1 V at 1.62 Å and 2 Na at 2.63 Å. The shortest V–V distance is 3.09 Å, Na–V 3.52 Å and Na–Na 3.62 Å.", "Formation energy: −2.249 eV per atom, from bcc Na (space group Im-3m), bcc V (space group Im-3m) and O₂ molecules.", "Magnetism: antiferromagnetic, with no net moment. Spins are opposed in half of the V–V pairs at 3.09 Å and in none at 3.41 Å. The spins form (101) layers 1.0 to 2.0 Å apart, two up and two down. The moments within atomic spheres, whose radii are about 0.4 of each atom's shortest bond and so grow with it, are V ±0.33, O1 ±0.05, O3 ±0.04 μB.", "This is the lowest state found from 20 collinear starts. On the structure relaxed from parallel spins, rougher runs with fewer k-points give the states these energies in meV per V, by the share of V–V pairs that are opposed: this order (half at 3.10 Å, all at 3.62 Å, half at 5.27 Å and all at 5.32 Å), −13.3; half at 3.10 Å, all at 3.62 Å, half at 5.27 Å and none at 5.32 Å, −13.3; parallel, 0; none at 3.10 Å, none at 3.62 Å, all at 5.27 Å and all at 5.32 Å, 0.0; all at 3.10 Å, none at 3.62 Å, all at 5.27 Å and none at 5.32 Å, +5.2. With each relaxed and with the full k-points, this state lies 14.8 meV per V below parallel spins. The list leaves out further states, from +5.2 up.", "Band gap (revPBE): 0.72 eV, indirect. The least direct gap is 0.76 eV. That is in the zone of the magnetic cell, which is twice as large as the crystal's primitive cell and folds its bands."]}, "run_times": {"this_calculation": ["revPBE single point, 21 runs: from 2 s (16 atoms, 60 k-points, light settings) to 35 s (16 atoms, 100 k-points, spin-polarised, light settings) on 4 vCPUs (AMD EPYC), summing to 5.6 min.", "revPBE single point, 8 runs (32 atoms, spin-polarised): from 6 s (32 k-points, light settings) to 1.7 min (48 k-points, light settings) on 16 vCPUs, summing to 5.0 min.", "revPBE relaxation, 3 runs (spin-polarised): from 8 s (16 atoms, 100 k-points, 2 steps) to 1.9 min (16 atoms, 100 k-points, 11 steps) on 16 vCPUs (AMD EPYC), summing to 2.6 min.", "revPBE single point with band energies, 2 runs (32 atoms, 108 k-points, spin-polarised): 33 s (bands at 58 k-points) and 40 s (bands at 121 k-points) on 16 vCPUs (AMD EPYC).", "Together these used 2.7 vCPU-hours."]}}